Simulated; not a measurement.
{"formula": "Li6Ti2O7", "space_group": "P-1", "property": "orbital make-up of the electronic states", "method": {"name": "r²SCAN, with Löwdin's projections of the states", "program": "our DFT code", "known_error": "In our tests on 61 crystals, our DFT code and VASP agreed within 0.05 eV on a centre and 1 point on a share nine times in ten, but another choice of orbitals often changes a share by 10 to 60% of itself, and typically moves a centre by 0.1 eV, or by 0.3 for an early metal's d and 0.7 for a metal's p."}, "notes": ["Our DFT code projects the states on free atoms' orbitals, made orthogonal by Löwdin's method, and our own script averages over energy, so counts and shares are approximate.", "A shell's centre is the mean energy of the middle 80% of its filled states, over all its element's atoms, and its marks are the means around their 10% and 90% points. Its count includes its share of the bonds, so a formally empty shell has one too.", "What a shell has below the lowest energy that is counted, as in the 2s bands of N, O and F, is left out, so its count can be short.", "Energies are from the valence-band top, and states are counted down to −12 eV. A shell may have gaps between its marks, so its centre is a mean and needn't be a level. Weight in a distant band can pull a mark far out, and the centre too.", "The shares of the highest filled and the lowest empty state are means over any states that are degenerate with them. Those within 0.3 eV can differ, since a flatter band nearby can outweigh that state.", "The rest of the states lies in shells that aren't named, such as most elements' outer s, or in no orbital, as between the atoms. Most metals' empty p shells aren't projected on, so their neighbours' counts and shares take in part of that weight.", "The remaining notes are on the crystal's structure and ground state.", "In a wide-gap oxide of Ti, V, Nb, Ta, Mo or W, the gap in r²SCAN is typically 0 to 15% below the measured edge of absorption, by our tests."], "values": {"filled_shells": {"Ti 3d": {"electrons_per_atom": 2.0, "centre_eV": -2.89, "lower_mark_eV": -3.8, "upper_mark_eV": -1.4}, "O 2p": {"electrons_per_atom": 5.1, "centre_eV": -1.9, "lower_mark_eV": -3.6, "upper_mark_eV": -0.4}}, "shares_within_0.3_eV_of_the_valence_band_top_percent": {"O 2p": 97, "Ti 3d": 1, "the rest": 2}, "shares_within_0.3_eV_of_the_conduction_band_bottom_percent": {"Ti 3d": 84, "O 2p": 12, "the rest": 3}, "shares_of_the_highest_filled_state_percent": {"O 2p": 98, "the rest": 1}, "shares_of_the_lowest_empty_state_percent": {"Ti 3d": 83, "O 2p": 14, "the rest": 3}}, "structure": {"cell": {"a": 5.027, "b": 5.048, "c": 5.776, "alpha": 88.71, "beta": 73.49, "gamma": 78.3}, "sites": [["Li", "2i", 0.2528, 0.5761, 0.4298], ["Li", "2i", 0.2789, 0.1295, 0.1609], ["Li", "2i", 0.3097, 0.1479, 0.6842], ["Ti", "2i", 0.2497, 0.646, 0.9165], ["O", "1a", 0, 0, 0], ["O", "2i", 0.0094, 0.5061, 0.7648], ["O", "2i", 0.4731, 0.7621, 0.6416], ["O", "2i", 0.4807, 0.7225, 0.1235]], "relaxed_in": "r²SCAN", "starting_structure": "a calculated one from the Open Quantum Materials Database"}, "ground_state": {"method": "r²SCAN", "program": "our DFT code", "energy_above_hull_meV_per_atom": 0, "magnetic_order": "none"}, "run_times": {"this_property": ["Our DFT code, r²SCAN single point with density of states (15 atoms, 150 k-points, 1,320-point k-mesh for the density of states): 38 s on 16 vCPUs (Intel Xeon)."]}}